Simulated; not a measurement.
{"formula": "PtCuAu3", "space_group": "C2/c", "property": "optical response and colour of a metal", "method": {"name": "r²SCAN", "program": "dft", "known_error": "In our tests on 21 metals, its reflectance near 633 nm missed the measured one by 4 percentage points in the median, but by 19 to 28 in copper, TiN and AuAl₂, and in an earlier test by 38 in VN."}, "notes": ["The spectrum is that of independent particles, without local fields or spin–orbit coupling. The free electrons' damping isn't calculated, but taken as 0.1 eV. The transitions between bands are smeared by 0.1 eV, and their lifetimes, which would smooth peaks and dips, are left out.", "A reflectance is a flat surface's at normal incidence, and the colour is that of its mirror reflection in daylight. They and ε are means over polarisations. The film is free-standing and has that mean ε, and the sunlight is AM1.5G. The sphere is far smaller than the wavelength, and a value for a range is a mean over photon energy.", "r²SCAN puts the filled d bands of Cu and Au too high, so any transitions from them begin too low, in a true metal by some tenths of an eV.", "The lowest plasmon is taken as the first energy at which ε₁ rises through zero with an ε₂ under 2, or under 5 if that zero is sharp."], "values": {"unscreened_plasma_energy_of_free_electrons_eV": 6.57, "least_unscreened_plasma_energy_over_polarisations_eV": 6.35, "polarisation_of_plasmon_and_onset": "none, as they are those of the mean ε", "lowest_plasmon_eV": null, "interband_onset_eV": null, "reflectance_percent": {"450 nm": 52, "550 nm": 59, "633 nm": 62, "650 nm": 63}, "permittivity_at_633_nm": {"ε1": -7.9, "ε2": 15}, "interband_ε2": {"0.5 eV": 59, "0.75 eV": 27, "1 eV": 15, "1.25 eV": 17, "1.5 eV": 17, "2 eV": 14, "3 eV": 9.6, "5 eV": 5.1}, "plasmonic_quality_−ε1/ε2_at_633_nm": 0.52, "colour_CIELAB": {"L*": 81, "a*": 0, "b*": 6, "C*": 6}, "sunlight_absorbed_by_an_opaque_piece_percent": 32, "daylight_through_a_10_nm_film_percent": 30, "width_of_hyperbolic_range_eV": 0.0, "absorption_of_a_small_sphere_in_water_um2_per_um3": {"400 to 700 nm": 22, "700 to 1350 nm": 5.1}, "mean_interband_ε2_from_800_to_2500_nm": 24}, "structure": {"cell": {"a": 4.81, "b": 14.45, "c": 4.825, "beta": 107.62}, "sites": [["Pt", "4e", 0, 0.1521, 0.25], ["Cu", "4e", 0, 0.3448, 0.25], ["Au", "4e", 0, 0.5536, 0.25], ["Au", "4e", 0, 0.7505, 0.25], ["Au", "4e", 0, 0.9469, 0.25]], "relaxed_in": "r²SCAN", "starting_structure": "a calculated one from the Alexandria database"}, "ground_state": {"method": "r²SCAN", "program": "dft", "energy_above_hull_meV_per_atom": 64, "magnetic_order": "none"}, "notes_on_the_results": {"notes": ["The free electrons' plasma energy is 6.57 eV (7.0 at 5° from a, 6.4 along b and 6.3 nearly perpendicular to the ab plane). The mean ε₁ first rises through zero at 5.27 eV, but with an ε₂ of 4.9 that is too damped to count as a plasmon. With such a loss a zero counts only if its width is under a fifth of its energy, and this one's width is more than that energy. The mean ε has no plasmon up to 24 eV.", "The mean ε₂ of the transitions between bands is already over 1 at 0.3 eV, the lowest energy that is looked at, so no onset is given.", "At 633 nm, depending on the polarisation, the reflectance runs from 61 to 63%, a contrast of 2 points.", "The absorption of a small sphere of it in water has no strong, clear peak between 0.5 and 5 eV, but rises to 77 μm² per μm³ by 5 eV. The sphere's plasmon needs ε₁ near −3.5 and a small ε₂.", "From 5.21 eV to 5.34 eV, ε₁ is negative for one polarisation and positive for another. But to count as hyperbolic it has to be larger in size than ε₂ in both, and no such range is 0.05 eV wide. Within that stretch it comes nearest at 5.27 eV, where ε is −0.10 + 4.9i at 4° from a and 0.11 + 4.9i nearly perpendicular to the ab plane."]}, "run_times": {"this_property": ["r²SCAN single point with independent-particle optics (10 atoms, 360 k-points, 156 bands, k·p interpolation between the k-points): 8.3 min on 4 vCPUs (Intel Xeon)."]}}